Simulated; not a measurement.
{"formula": "CaCdSi2O6", "space_group": "P-1", "property": "refractive index and optical absorption", "method": {"name": "r²SCAN by independent particles, moved to HSE06's gap, without excitons, local fields, phonons or spin–orbit coupling", "program": "dft", "known_error": "In our tests on 54 crystals with direct gaps over 1.2 eV, it missed the refractive index measured below the gap by 3% on average, while Abbe numbers were about a quarter too high, and absorption near the edge was often only half the measured."}, "notes": ["The remaining notes are on the crystal's structure and ground state.", "The gap in r²SCAN is typically 20 to 30% too narrow, by our tests."], "values": {"refractive_index_at_long_wavelengths": 1.67, "electronic_permittivity": 2.79, "refractive_index_at_589_nm": 1.69, "refractive_index_at_589_nm_by_polarisation": {"at 35° from c": 1.68, "at 51° from b": 1.69, "at 10° from a": 1.7}, "birefringence_at_long_wavelengths": 0.017, "birefringence_at_589_nm": 0.019, "abbe_number": 60, "onset_of_direct_absorption_at_1_per_μm_eV": 5.98, "onset_above_band_gap_eV": 0.66, "onset_of_direct_absorption_at_10_per_μm_eV": 6.86, "direct_absorption_at_589_nm_per_μm": 0, "efficiency_of_an_ideal_solar_cell_0.5_μm_thick_by_direct_absorption_percent": 0.0}, "structure": {"cell": {"a": 7.306, "b": 7.881, "c": 7.858, "alpha": 79.7, "beta": 76.03, "gamma": 62.62}, "sites": [["Ca", "1a", 0, 0, 0], ["Ca", "2i", 0.0578, 0.2599, 0.2976], ["Cd", "1d", 0.5, 0, 0], ["Cd", "2i", 0.45, 0.7489, 0.6933], ["Si", "2i", 0.1811, 0.2371, 0.6836], ["Si", "2i", 0.2512, 0.7661, 0.3171], ["Si", "2i", 0.3011, 0.4569, 0.8971], ["O", "2i", 0.0647, 0.7161, 0.2955], ["O", "2i", 0.1719, 0.4145, 0.7742], ["O", "2i", 0.1824, 0.6859, 0.9036], ["O", "2i", 0.2267, 0.9605, 0.1936], ["O", "2i", 0.2328, 0.7784, 0.5213], ["O", "2i", 0.2736, 0.2409, 0.4777], ["O", "2i", 0.2907, 0.0404, 0.8022], ["O", "2i", 0.3257, 0.3141, 0.073], ["O", "2i", 0.4678, 0.5862, 0.2317]], "relaxed_in": "r²SCAN", "starting_structure": "a guess, made by putting other elements into another crystal's structure, and relaxing or resizing it with learned potentials"}, "ground_state": {"method": "r²SCAN", "program": "dft", "energy_above_hull_meV_per_atom": 0, "magnetic_order": "none"}, "notes_on_the_results": {"notes": ["Every transition is moved up by 1.11 eV, which makes the least direct gap 5.43 eV, as in HSE06. The band gap in HSE06 is 5.32 eV, and without phonons nothing is absorbed between the two.", "The transition across r²SCAN's least direct gap, at Γ, is forbidden or nearly so: its Kane energy 2|p|²/m is under 0.01 eV. The first transition at that point whose mean Kane energy is 1 eV or more lies 0.94 eV higher.", "Direct absorption that is under 1 per μm, but can still matter in a thick piece, begins at the least direct gap of 5.43 eV.", "Some polarisation reaches 1 per μm at 5.71 eV, and at 6.15 eV all of them do, a spread of 0.44 eV. The first polarisation lies at 46° from b and the last at 54° from c, 85° apart.", "Up to 12 eV, the mean ε₂, smoothed by 0.1 eV, has a peak of 2.8 at 11.1 eV.", "The onsets share the error of HSE06's gap. In our tests on crystals other than halides to which it gave 4 to 6 eV, HSE06 missed 14 measured band gaps by 0.4 eV on average, nearly always too narrow, and 28 edges of absorption by as much, either way."]}, "run_times": {"this_property": ["HSE06 single point with band energies (30 atoms, 18 k-points, bands at 6 k-points): 36 s on 16 vCPUs (Intel Xeon).", "r²SCAN single point with independent-particle optics (30 atoms, 48 k-points, 212 bands, k·p interpolation between the k-points): 79 s on 16 vCPUs (Intel Xeon).", "r²SCAN single point with independent-particle optics (30 atoms, 48 k-points, 1 k-point for the optics, 66 empty bands): 30 s on 16 vCPUs (Intel Xeon).", "Together these used 39 vCPU-minutes."]}}